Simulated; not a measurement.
{"formula": "Hf3Mn2Fe", "space_group": "P4/mmm", "property": "plasma frequency and Fermi velocity", "method": {"name": "r²SCAN", "program": "The DFT code and BoltzTraP2 26.3.1", "known_error": "In our tests on 28 metals, its plasma frequencies missed the measured ones by 13% in the median and were mostly too high, most of all in the magnets Fe and FeSn, at 1.7 and 2.6 times the measured."}, "notes": ["BoltzTraP2 interpolated the bands from 720 irreducible k-points. The sums over the Fermi surface are at 300 K, without spin–orbit coupling. The plasma frequency is Drude's, unscreened. All electrons are taken to have one mean free path λ, which isn't calculated. Correlations that make electrons heavier are left out.", "These are the figures of the magnetic order that is given, and can change much with that order.", "The remaining notes are on the crystal's structure and ground state.", "r²SCAN puts the magnetic metals Cr, Fe and Co too low in energy beside many of their compounds, so one that has been made can seem unstable, most of all where that element is among its competing phases.", "r²SCAN can give a metal moments that are too large, or that the real one lacks, and can choose the wrong order."], "caution": "The crystal's structure or ground state is in some doubt; see the notes after the results.", "values": {"plasma_frequency_eV": 3.43, "rms_fermi_velocity_1e5_m_per_s": 3.17, "resistivity_times_mean_free_path_1e-16_ohm_m2": 13.8, "lowest_plasma_frequency_eV": 1.66, "highest_plasma_frequency_eV": 4.04, "resistivity_times_mean_free_path_along_best_axis_1e-16_ohm_m2": 10.0, "resistivity_times_mean_free_path_along_worst_axis_1e-16_ohm_m2": 56.7}, "structure": {"cell": {"a": 3.183, "c": 9.841}, "sites": [["Hf", "1a", 0, 0, 0], ["Hf", "2g", 0, 0, 0.3441], ["Mn", "2h", 0.5, 0.5, 0.1716], ["Fe", "1d", 0.5, 0.5, 0.5]], "relaxed_in": "r²SCAN", "starting_structure": "a guess, made by putting other elements into a known structure and scaling its cell"}, "ground_state": {"method": "r²SCAN", "program": "dft", "energy_above_hull_meV_per_atom": 113, "magnetic_order": "antiferromagnetic", "kind_of_order_is_decided_in_this_method": false}, "notes_on_the_results": {"notes": ["The plasma frequency is 4.04 eV in the ab plane and 1.66 along c, with a root mean square of 3.43. On their own k-mesh, these sums have 0.75 states per eV and atom at the Fermi level.", "The resistivity times λ is 10.0 × 10⁻¹⁶ Ω m² in the ab plane and 56.7 along c, with a harmonic mean of 13.8.", "The remaining notes are on the crystal's structure and ground state.", "The magnetic order is undecided, since the lowest states are too close to rank with confidence.", "Against the structure on which the magnetic orders were first compared, the lowest one's relaxation strains the crystal by up to 3.6% and shifts atoms by up to 0.07 Å."]}, "run_times": {"this_property": ["r²SCAN single point with band energies, 8 runs (12 atoms, 484 k-points, spin-polarised): from 44 s (bands at 57 k-points) to 95 s (bands at 320 k-points) on 16 vCPUs (AMD EPYC), summing to 8.7 min.", "BoltzTraP2, band interpolation and Boltzmann transport, 4 runs (12 atoms, 26 bands): from 5 s (57 irreducible k-points) to 20 s (720 irreducible k-points) on 4 vCPUs (AMD EPYC), summing to 36 s.", "Together these used 2.4 vCPU-hours."]}}